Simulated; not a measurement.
{"formula": "TbTc2", "space_group": "P6_3/mmc", "property": "surface energy and work function", "of": {"face": "(1 0 -1 1)", "terminations": ["Tc, with TbTc at 0.40 Å beneath it as cut", "TbTc, with Tb at 0.71 Å beneath it as cut"]}, "method": {"name": "r²SCAN on a slab", "program": "our DFT code", "known_error": "In our r²SCAN tests, work functions were 0.2 eV too low on average and up to 0.7 (37 faces of 16 crystals), and five elements' mean surface energies within 21% of measurement; compounds' are untested."}, "notes": ["The surface stress is rough: in our test on one face of a metal, it went from 0.8 to 1.9 N/m with the mesh and the thickness.", "The slab's two sides differ, so its energy and stress are their means, and any pair of numbers is in the order of the terminations.", "The slab is bare and stoichiometric. A learned potential (PET-OMat) chose its cut and starting positions, from which r²SCAN relaxed it, with its middle held. A reconstruction may have been missed, and no other thickness was tried.", "The remaining notes are on the crystal's structure and ground state.", "Tb is calculated as trivalent, with its 4f electrons held in the core, so their moment and levels are left out. Its PAW file is pslibrary's, regenerated with an added f projector that was set by agreement with VASP."], "values": {"mean_surface_energy_J_per_m2": 2.0, "work_function_eV": [3.08, 2.91], "mean_tensile_surface_stress_averaged_over_directions_N_per_m": 2.4, "outer_atoms_move_out_from_slab_middle_A": [{"Tc": -0.27}, {"Tb": -0.01, "Tc": -0.28}]}, "structure": {"cell": {"a": 5.362, "c": 8.831}, "sites": [["Tb", "4f", "1/3", "2/3", 0.0625], ["Tc", "2a", 0, 0, 0], ["Tc", "6h", 0.829, 0.658, 0.25]], "relaxed_in": "r²SCAN", "starting_structure": "a calculated one from the Materials Project", "slab": {"atoms": 36, "thickness_A": 12.3, "surface_cell": {"a": 5.36, "b": 10.33, "gamma": 75.0}}}, "ground_state": {"method": "r²SCAN", "program": "our DFT code", "energy_above_hull_meV_per_atom": 0, "magnetic_order_without_4f_moments": "none"}, "notes_on_the_results": {"notes": ["The cut breaks 31.8 Tb–Tc (3.14 to 3.15 Å), 16.8 Tc–Tc (2.72 to 2.75 Å) and 9.3 Tb–Tb (3.29 to 3.31 Å) bonds per nm², for the two new faces together.", "Another cut of this face gives 1.98 J/m²."]}, "run_times": {"this_property": ["The learned potential PET-OMat, first guess at the structure, which DFT may not use (12 atoms): 9 s on 4 vCPUs (AMD EPYC).", "The learned potential PET-OMat, screening and relaxations of candidate slabs, 3 runs (at most 112 atoms): from 80 s (1 face) to 3.8 min (12 faces) on 16 vCPUs (AMD EPYC), summing to 7.8 min.", "Our DFT code, r²SCAN relaxation in a fixed cell, 5 runs (cell with vacuum): from 55 s (24 atoms, 49 k-points, 5 steps) to 6.5 min (36 atoms, 28 k-points, 11 steps) on 16 vCPUs, summing to 12 min.", "Our DFT code, r²SCAN single point, 10 runs: from 10 s (12 atoms, 968 k-points) to 6.8 min (72 atoms, 36 k-points, cell with vacuum) on 16 vCPUs, summing to 21 min.", "Together these used 11 vCPU-hours.", "These runs were for 5 cuts of its faces together."]}}